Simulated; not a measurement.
{"formula": "BaMg3(CO3)4", "space_group": "R32", "property": "point defect", "of": {"defect": "interstitial O"}, "method": {"name": "r²SCAN supercell at one k-point, searched from several starting structures in PBEsol, corrected for its size, and set against HSE06's band edges", "program": "VASP 6.6.1, with our DFT code for the band edges and the permittivity, and pydefect 0.10.1 for the correction"}, "notes": ["Charges from 0 to −2 were calculated, in a supercell of 80 atoms whose images lie 9.6 Å apart. There, at one mean-value k-point, away from Γ, VASP relaxed nine defect structures with PBEsol, and then, with r²SCAN, the best at each charge that the defect held. A relaxation stops, often at its first step in the second functional, once it is predicted to gain under 4 meV more in the first or 8 meV in the second, and that gain is counted. One that runs out of steps may have up to 50 meV left. The size correction (after Kumagai and Oba) uses a static permittivity of 8 to 20 by axis.", "The remaining notes are on the crystal's structure and ground state.", "The gap in r²SCAN is typically 20 to 30% too narrow, by our tests."], "caution": "Some of these results are doubtful; see the notes after them.", "structure": {"cell": {"a": 9.638, "c": 8.128}, "sites": [["Ba", "3a", 0, 0, 0], ["Mg", "9d", 0.5488, 0, 0], ["C", "3b", 0, 0, 0.5], ["C", "9e", 0.4496, 0, 0.5], ["O", "9e", 0.5854, 0, 0.5], ["O", "9e", 0.8659, 0, 0.5], ["O", "18f", 0.0121, 0.2164, 0.2007]], "relaxed_in": "r²SCAN", "starting_structure": "a calculated one from the Alexandria database"}, "values": {"host_band_gap_eV": 6.81, "stable_charges": [0, -1, -2], "further_charges_may_be_stable": true, "transition_levels": [{"charges": "0/-1", "above_valence_band_eV": 2.54, "below_conduction_band_eV": 4.27}, {"charges": "-1/-2", "above_valence_band_eV": 3.05, "below_conduction_band_eV": 3.76}], "formation_energy_with_fermi_level_at_valence_band_top_eV": {"0": 3.17, "-1": 5.71, "-2": 8.76}, "formation_energy_with_fermi_level_in_mid_gap_eV": 1.95, "growth_for_these_energies": {"favours_the_defect": "most", "chemical_potentials_from_elements_at_0_K_eV": {"O": -1.1}, "in_equilibrium_with": ["the phases into which the crystal would decompose, in its place", "O₂ gas at 1000 K and 1 bar"]}, "opposite_growth": {"chemical_potentials_from_elements_at_0_K_eV": {"O": -2.55}, "in_equilibrium_with": ["the phases into which the crystal would decompose, in its place", "elemental C", "solid MgCO₃ from the Materials Project", "solid MgO from the Materials Project"], "adds_to_formation_energy_eV": 1.45}, "unpaired_electrons": {"0": 0, "-1": 1, "-2": 0}, "capture_of_a_carrier": {"charge_before": -1, "captures": "electron", "zero_phonon_line_eV": 3.76, "relaxation_energy_eV": 1.9, "mean_phonon_energy_meV": 98, "huang_rhys_factor": null, "classical_barrier_to_nonradiative_capture_eV": 0.46, "emission_peak_if_radiative_eV": 1.86, "emission_width_at_300_K_eV": 1.04}}, "ground_state": {"method": "r²SCAN", "program": "our DFT code", "energy_above_hull_meV_per_atom": 36, "magnetic_order": "none"}, "notes_on_the_results": {"notes": ["Aligned by the mean electrostatic potential, HSE06's valence-band top lies 0.93 eV below r²SCAN's, and its conduction-band bottom 0.43 eV above r²SCAN's, whose gap is 5.46 eV with the supercell's settings. Unless it is said below, a deep level stays put while those edges move, so its depth changes by that edge's shift.", "At a charge of −2, it has 1 C at 1.40 Å and 1 Mg at 1.98 Å, and one O atom has moved 0.8 Å away from it. At a charge of −1, with one unpaired electron and 93% of the atoms' spin on two O, it has 1 C at 1.43 Å and 1 Mg at 2.00 Å, and one O atom has moved 1.0 Å away from it. At a charge of 0, it has 1 C at 1.34 Å and 1 O at 1.43 Å, and 2 O atoms have moved 0.6 to 0.8 Å away from it.", "These energies put the crystal 36 meV per atom above its competing phases of other formulas, so it is taken as level with them, which narrows the chemical potentials' range or fixes them. From its element at 0 K, whatever else that would form, it costs 1.10 eV less.", "At a charge of −1 the defect can capture an electron from the conduction-band bottom, which frees 3.76 eV. The atoms then move, by 4.5 amu^½ Å in mass-weighted distance, and give 1.90 eV to phonons, so the emission peaks at 1.86 eV. Of that relaxation, 0.51 eV is the correction for the cell's size, mostly for the ions' polarisation beyond it. The motion and its forces are only those within the cell. By the forces that set off that motion, the phonons' mean energy is 98 meV, and so the Huang–Rhys factor is 19. That makes the band 1.01 eV wide at half its height in the cold, and 1.04 eV at 300 K. The two states' parabolas cross 0.46 eV up, which is the classical barrier to capture without light. Any error in HSE06's gap passes into these energies. Stiff modes rule the phonons' mean energy, and far softer ones the atoms' motion, so that Huang–Rhys factor can't be trusted. The electron is taken from its band's edge, though by this method it first traps itself in this crystal, by 1.82 eV, which would lower the zero-phonon line by as much. In our tests in GaN, this method's emission peaks were 0.15 to 0.9 eV too low.", "No run was made at a positive charge, since the search stops where PBEsol shows no level of the defect's own for more holes, so such a state isn't ruled out.", "O₂ is taken as no richer than at 1000 K and 1 bar, and all else is at 0 K. With the Fermi level less than 2.43 eV below the conduction-band bottom its energy is below zero, so it would form until it had pushed the Fermi level back.", "Each charge's spin was chosen at a k-point that splits degenerate levels, and in PBEsol unless another came close there, so a higher one may be the true one. Only its likeliest places were calculated, so a lower one may have been missed. Only the nearest neighbours are listed, so longer bonds may be left out. HSE06 often makes so wide a gap too narrow, by a few tenths of an eV or, in the widest, by over 2 eV, so levels may lie further from one edge or both than is given, and one just inside the true gap may be missed. The edges' error also passes into the formation energies of charged states, and of those with a shallow or localised carrier."], "on_the_method": {"known_error": "This sort of defect wasn't checked systematically, but donors' levels deeper than 0.1 eV were 0.4 eV from measured ones on average, and anion vacancies' 0.6 eV; formation energies were 0.5 eV off for Schottky and Frenkel pairs, nearly all in halides, and a like calculation of neutral oxygen vacancies was 0.8 eV off."}}, "run_times": {"this_property": ["Our DFT code, r²SCAN single point (20 atoms, 54 k-points): 11 s on 4 vCPUs (AMD EPYC).", "Our DFT code, HSE06 single point with band energies (20 atoms, 3×3×3 k-mesh, bands at 4 k-points): 45 s on 16 vCPUs (AMD EPYC).", "Our DFT code, r²SCAN single point with band energies (20 atoms, 100 k-points, bands at 4 k-points): 13 s on 4 vCPUs (AMD EPYC).", "Our DFT code, r²SCAN DFPT Γ-point phonons, permittivity and Born charges with their ground state (20 atoms, 54 k-points, further k-points of its own for the field's response): 33 s on 16 vCPUs (AMD EPYC).", "pydefect, finite-size charge corrections, 8 runs: 2 s each on 4 vCPUs (Intel Xeon), summing to 16 s.", "Its runs, timed or not, include those on the perfect crystal, and any on an element, but not those behind its hull of competing phases."]}}